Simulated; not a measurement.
{"formula": "Ti6Ga5Al", "space_group": "C2/m", "property": "electric field gradients and quadrupole couplings", "method": {"name": "r²SCAN", "program": "dft", "known_error": "In our tests on 74 crystals, 83 quadrupole couplings of various elements lay typically 10% from the measured ones, and within 25% four times in five, though small ones can be far off."}, "notes": ["The gradients are for atoms at rest. Vzz is the tensor's principal value of largest size. A coupling is the size of eQVzz/h, for the isotope's tabulated quadrupole moment Q (Stone, IAEA, INDC(NDS)-0833, 2021). A site's number counts its element's sites in the structure's order."], "values": {"sites": {"Ti1": {"Vzz_1e21_V_per_m2": 2.98, "asymmetry": 0.02, "isotope": "49Ti", "quadrupole_coupling_size_MHz": 17.8, "highest_NQR_line_MHz": 3.81}, "Ti2": {"Vzz_1e21_V_per_m2": 3.08, "asymmetry": 0.11, "isotope": "49Ti", "quadrupole_coupling_size_MHz": 18.4, "highest_NQR_line_MHz": 3.94}, "Ga1": {"Vzz_1e21_V_per_m2": -7.35, "asymmetry": 0.37, "isotope": "69Ga", "quadrupole_coupling_size_MHz": 30.4, "highest_NQR_line_MHz": 15.5}, "Ga2": {"Vzz_1e21_V_per_m2": -9.1, "asymmetry": 0.04, "isotope": "69Ga", "quadrupole_coupling_size_MHz": 37.6, "highest_NQR_line_MHz": 18.8}, "Ga3": {"Vzz_1e21_V_per_m2": -7.86, "asymmetry": 0.19, "isotope": "69Ga", "quadrupole_coupling_size_MHz": 32.5, "highest_NQR_line_MHz": 16.3}, "Al": {"Vzz_1e21_V_per_m2": -2.97, "asymmetry": 0.08, "Vzz_axis": "at 89° to its shortest bond (to Ga)", "isotope": "27Al", "quadrupole_coupling_size_MHz": 10.5, "highest_NQR_line_MHz": 3.15}}}, "structure": {"cell": {"a": 13.722, "b": 5.586, "c": 4.86, "beta": 90.25}, "sites": [["Ti", "4g", 0, 0.249, 0], ["Ti", "8j", 0.1676, 0.2495, 0.3307], ["Ga", "2c", 0, 0, 0.5], ["Ga", "4i", 0.1662, 0, 0.8316], ["Ga", "4i", 0.3352, 0, 0.171], ["Al", "2d", 0, 0.5, 0.5]], "relaxed_in": "r²SCAN", "starting_structure": "a calculated one from the Alexandria database"}, "ground_state": {"method": "r²SCAN", "program": "dft", "energy_above_hull_meV_per_atom": 2, "magnetic_order": "none"}, "notes_on_the_results": {"notes": ["By Löwdin's projections, Al's p orbital along the axis of Vzz holds 0.98 electrons, and the two across it 0.73 each on average. These counts move charge from anions to cations, so they compare only between sites with like neighbours, and to about 0.03 electron. In our tests such counts followed large changes of a gradient, but not always those of about 10%.", "At Ti1, Ti2, Ga1, Ga2 and Ga3, a coarser mesh of k-points may change the gradient by up to a quarter, or by 0.04 × 10²¹ V/m² where it is small."]}, "run_times": {"this_property": ["r²SCAN single point with electric field gradients, 2 runs (12 atoms): 12 s (480 k-points) and 22 s (1,008 k-points) on 16 vCPUs (AMD EPYC).", "r²SCAN single point (12 atoms, 480 k-points): 16 s on 16 vCPUs (AMD EPYC).", "Together these used 13 vCPU-minutes."]}}